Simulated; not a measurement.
{"formula": "Mn2FeAlO6", "space_group": "P1", "property": "magnetocrystalline anisotropy and orbital moments", "method": {"name": "r²SCAN with spin–orbit coupling, in the projected form, by second variation, without the spins' canting", "program": "dft", "known_error": "Our tests hardly cover such a crystal, and so don't give its error. r²SCAN has no unique form for spins that can tilt. On 60 random magnets with small cells, in the DFT code but with older PAW data and coarser k-meshes, the spin–orbit part in its multicollinear form, which we trust less, differed from the projected form's by a median of 21%, and had the other sign for 6."}, "notes": ["The anisotropy field is 2K/M, the magnetic hardness is √(K/μ₀M²), and the bound on the energy product is for a coercivity as large as that field.", "The anisotropy is for 0 K, and includes the dipolar energy. We haven't tested the orbital moments against measurements.", "The remaining notes are on the crystal's structure and ground state.", "In our tests on oxides, the gap in r²SCAN with a U missed measured ones by 0.5 eV on average, and was about as often too wide as too narrow.", "r²SCAN+U can choose the wrong magnetic order, or give one to a crystal that really has none."], "caution": "Some of these results are doubtful; see the notes after them.", "values": {"anisotropy_constant_MJ_per_m3": 1.05, "anisotropy_energy_meV_per_magnetic_atom": 0.22, "easy_axis": "[−0.23 1 −0.58]", "hard_axis": "[1 −0.05 −0.16]", "direction_is_clear_of_the_known_error": null, "anisotropy_field_T": 7.4, "magnetic_hardness_parameter": 3.24, "bound_on_the_energy_product_kJ_per_m3": 25, "spin_magnetisation_T": 0.36, "orbital_moments_μB": {"spins along [−0.23 1 −0.58]": {"Mn1": -0.017, "Mn2": -0.016, "Fe": 0.021}, "spins along [−0.52 0.47 1]": {"Mn1": -0.005, "Mn2": -0.008, "Fe": 0.022}}}, "structure": {"cell": {"a": 4.959, "b": 5.019, "c": 5.295, "alpha": 64.91, "beta": 62.47, "gamma": 60.37}, "sites": [["Mn", "1a", 0, 0, 0], ["Mn", "1a", 0.5028, 0.5009, 0.4863], ["Fe", "1a", 0.7117, 0.7158, 0.8729], ["Al", "1a", 0.1971, 0.2043, 0.3928], ["O", "1a", 0.1113, 0.4195, 0.6695], ["O", "1a", 0.2864, 0.9336, 0.1867], ["O", "1a", 0.401, 0.8108, 0.6867], ["O", "1a", 0.5812, 0.29, 0.2014], ["O", "1a", 0.8166, 0.0947, 0.6999], ["O", "1a", 0.9038, 0.5673, 0.2156]], "relaxed_in": "r²SCAN+U (U = 1.7 eV on Mn and 2.5 eV on Fe)", "starting_structure": "a calculated one from the Alexandria database"}, "ground_state": {"method": "r²SCAN+U", "program": "dft", "energy_above_hull_meV_per_atom": 50, "magnetic_order": "ferrimagnetic"}, "notes_on_the_results": {"notes": ["In the calculated order, spins are opposed in all of the Fe–Mn2 pairs at 2.79 Å and in all of the Fe–Mn1 pairs at 2.87 Å. An element's sites are numbered as they come in the structure. The real crystal's pattern can be another.", "These values may be far off, even in sign, since it is an insulator whose Mn has 4 of one spin's d orbitals, and none of the other's, over 80% full.", "Spin–orbit coupling is added to the collinear state by second variation. In r²SCAN the spin moments within atomic spheres are Mn1 3.32, Mn2 3.21, Fe −3.78, O1 −0.08, O2 −0.04, O3 −0.13, O4 −0.05, O5 −0.12, O6 −0.04 μB. This calculation leaves out the U, so its moments and gap differ from the ground state's. The magnetic atoms are taken to be those of Mn1, Mn2 and Fe. Without spin–orbit coupling, and on a rough k-mesh, the gap is about 0.2 eV.", "The easiest direction comes out as [−0.23 1 −0.58]. Spins along [−0.52 0.47 1] cost 0.216 meV per magnetic atom more, and along [1 −0.05 −0.16], the hardest, 0.263. The barrier between the first two is K = 1.05 MJ/m³, to within about 0.01 from the k-points and their smearing. In our tests on insulators semilocal functionals have missed by as much as this K, so which direction is easiest is in some doubt.", "In meV per magnetic atom, the energy along [−0.52 0.47 1] less that along [−0.23 1 −0.58] is made of +0.217 from spin–orbit coupling in second variation and −0.001 from the dipolar fields between the atoms (without a sample's shape). Half the change in each element's spin–orbit energy is Mn +0.252, Fe −0.027, Al +0.000, O −0.007. That splits what two elements cause together equally between them, and would add up to the first part if second order were exact.", "Orbital moments are means over a site's atoms, projected on orthogonalised (Löwdin) atomic orbitals, in second variation, and positive where parallel to the atom's spin.", "The dipolar part is summed over the spin density of the run without spin–orbit coupling. It leaves out each atom's field on itself, taking an atom to be all the points that lie nearest to it. With touching spheres as the atoms, it would be +0.005 meV per magnetic atom, in place of −0.001.", "In its projected form, r²SCAN sees the spin density only along the direction that is being tested, so a tilt of the spins away from that direction has no exchange field. Symmetry lets the spins cant when they lie along some of these directions. The projected form leaves out the energy of that canting, which can exceed the whole anisotropy, and reverse its sign. Second variation in the multicollinear form, which includes canting but can also give an ion a false anisotropy, above all one of spin ½, would make the whole energy along [−0.52 0.47 1] less that along [−0.23 1 −0.58] +0.225 meV per magnetic atom, in place of +0.216.", "The finest k-mesh has 1,440 points, with a smearing of 0.05 eV. The directions are compared by their free energies at that smearing. The PAW data and the cutoff, of 594 eV, are the defaults of the DFT code."]}, "run_times": {"this_property": ["r²SCAN single point (10 atoms, 180 k-points, spin-polarised): 28 s on 4 vCPUs (Intel Xeon).", "NumPy and SciPy, dipolar sum over the spin density: 4 s on 4 vCPUs (Intel Xeon).", "r²SCAN single point with force-theorem magnetic anisotropy, continued from the converged state, 2 runs (10 atoms, 180 k-points, 1,440-point k-mesh for the non-self-consistent bands, spin-polarised): 4.7 to 5.4 min each on 4 vCPUs (Intel Xeon).", "Together these used 43 vCPU-minutes."]}}